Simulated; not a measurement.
{"formula": "Na2In2SiS6", "space_group": "Cc", "property": "a U for most anions' p and metals' d shells, and the gap", "method": {"name": "ACBN0, starting from the crystal as relaxed in r²SCAN", "program": "Octopus 16.4; Quantum ESPRESSO 7.5", "run_in": "PBEsol+U by ACBN0", "as_run": ["Octopus calculated a U, less its J, for each shell below, from its own orbitals and occupations by ACBN0, self-consistently in PBEsol, without spin or spin–orbit coupling and with no atom moved."], "by_quantity": ["band gap: PBEsol with ACBN0's U's"], "in_general": "ACBN0 gives most anions' p shells and most metals' filled or filling d shells a U, from their Hartree–Fock energy, self-consistently in PBEsol without spin–orbit coupling. Its orbitals aren't orthogonalised, which can change gaps by 1 eV. A magnet starts from its ground state's order, and its orbitals' states aren't searched. On 67 crystals, four magnetic, our tests missed measured gaps by 0.5 eV on average, and by up to 2.4. Octopus calculates the U's and the bands, and Quantum ESPRESSO checks the gap with the same U's. Our own scripts read the gaps from them."}, "notes": ["Octopus calculated a U, less its J, for each shell below, from its own orbitals and occupations by ACBN0, self-consistently in PBEsol, without spin or spin–orbit coupling and with no atom moved.", "The band edges were sought on the k-mesh, and at the ground state's own edges and nearest valleys."], "structure": {"cell": {"a": 12.023, "b": 7.901, "c": 12.318, "beta": 108.26}, "sites": [["Na", "4a", 0, 0.0718, 0], ["Na", "4a", 0.2199, 0.2915, 0.6811], ["In", "4a", 0.0433, 0.4116, 0.3175], ["In", "4a", 0.3606, 0.0524, 0.0157], ["Si", "4a", 0.2978, 0.2176, 0.2592], ["S", "4a", 0.0235, 0.279, 0.4901], ["S", "4a", 0.2235, 0.0071, 0.3188], ["S", "4a", 0.2243, 0.2354, 0.079], ["S", "4a", 0.256, 0.4432, 0.3359], ["S", "4a", 0.421, 0.2045, 0.6333], ["S", "4a", 0.4841, 0.2181, 0.3083]], "relaxed_in": "r²SCAN", "starting_structure": "a measured one from the Crystallography Open Database"}, "values": {"band_gap_by_ACBN0_in_eV": 3.66, "mean_U_of_the_most_electronegative_anion's_p_shell_by_ACBN0_in_eV": 5.1}, "notes_on_the_results": {"notes": ["Hubbard U: In1 4d 15.27, In2 4d 15.37, S1 3p 5.25, S2 3p 5.05, S3 3p 5.01, S4 3p 5.08, S5 3p 5.22 and S6 3p 4.98 eV. No other shell gets one. A state counts towards a U by its share on that shell, so the U is smaller, often by half, where the shell's band mixes with another.", "Band gap: those U's give 3.66 eV (Quantum ESPRESSO, which checks it, gives 3.68 eV). It is direct. In plain PBEsol, on the same structure, the gap is 2.27 eV."]}, "run_times": {"this_calculation": ["Octopus, PBEsol ACBN0 self-consistent DFT+U ground state with a second run without U (22 atoms, 2×2×2 k-mesh, 42×42×74 real-space grid): 2.9 h on 16 vCPUs (AMD EPYC)."]}}